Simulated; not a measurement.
{"formula": "Mg3HfRh4", "space_group": "P4/mmm", "property": "surface energy and work function", "of": {"face": "(0 0 1)", "terminations": ["2 Mg, with 2 Rh at 1.56 Å beneath it as cut", "2 Rh, with MgHf at 1.57 Å beneath it as cut"]}, "method": {"name": "r²SCAN on a slab", "program": "dft", "known_error": "In our r²SCAN tests, work functions were 0.2 eV too low on average and up to 0.7 (37 faces of 16 crystals), and five elements' mean surface energies within 21% of measurement; compounds' are untested."}, "notes": ["The surface stress is rough: in our test on one face of a metal, it went from 0.8 to 1.9 N/m with the mesh and the thickness.", "The cut breaks 41.0 Mg–Rh (2.71 Å), 10.2 Rh–Rh (3.13 Å), 5.1 Mg–Hf (3.13 Å) and 5.1 Mg–Mg (3.13 Å) bonds per nm², for the two new faces together.", "The slab's two sides differ, so its energy and stress are their means, and any pair of numbers is in the order of the terminations.", "The slab is bare and stoichiometric. A learned potential (PET-OMat) chose its cut and starting positions, from which r²SCAN relaxed it, with its middle held. A reconstruction may have been missed, and no other thickness was tried.", "The values leave out spin–orbit coupling."], "values": {"mean_surface_energy_J_per_m2": 1.84, "work_function_eV": [2.93, 4.05], "mean_tensile_surface_stress_averaged_over_directions_N_per_m": 0.8, "outer_atoms_move_out_from_slab_middle_A": [{"Mg": -0.07}, {"Rh": -0.13}]}, "structure": {"cell": {"a": 4.418, "c": 6.264}, "sites": [["Mg", "1a", 0, 0, 0], ["Mg", "1b", 0, 0, 0.5], ["Mg", "1c", 0.5, 0.5, 0], ["Hf", "1d", 0.5, 0.5, 0.5], ["Rh", "4i", 0, 0.5, 0.2496]], "relaxed_in": "r²SCAN", "starting_structure": "a calculated one from the Open Quantum Materials Database", "slab": {"atoms": 16, "thickness_A": 12.5, "surface_cell": {"a": 4.42, "b": 4.42, "gamma": 90.0}}}, "ground_state": {"method": "r²SCAN", "program": "dft", "energy_above_hull_meV_per_atom": 0, "magnetic_order": "none"}, "run_times": {"this_property": ["The learned potential PET-OMat, first guess at the structure, which DFT may not use (8 atoms): 10 s on 4 vCPUs (Intel Xeon).", "The learned potential PET-OMat, screening and relaxations of candidate slabs, 4 runs (at most 112 atoms): from 22 s (1 face) to 2.7 min (13 faces) on 16 vCPUs, summing to 4.3 min.", "r²SCAN relaxation in a fixed cell, 5 runs (cell with vacuum): from 23 s (16 atoms, 81 k-points, 4 steps) to 2.9 min (48 atoms, 25 k-points, 6 steps) on 16 vCPUs (Intel Xeon), summing to 6.0 min.", "r²SCAN single point, 4 runs: from 22 s (8 atoms, 1,859 k-points) to 90 s (8 atoms, 1,872 k-points) on 4 vCPUs (Intel Xeon), summing to 3.5 min.", "r²SCAN single point, 5 runs: from 51 s (24 atoms, 117 k-points, cell with vacuum) to 2.4 min (48 atoms, 56 k-points, cell with vacuum) on 16 vCPUs (Intel Xeon), summing to 7.6 min.", "Together these used 5.0 vCPU-hours.", "These runs were for 5 cuts of its faces together."]}}